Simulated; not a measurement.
{"formula": "Ca3RhBi2", "space_group": "Pnma", "property": "Bader charges", "method": {"name": "r²SCAN+rVV10, with Bader's analysis of the density", "program": "our DFT code", "known_error": "In our tests on over 100 crystals, our DFT code's and VASP's mean charges of an element differed by 0.01 e in the median, and by about 0.3 e at most, in perchlorates, where our DFT code's match a calculation with all the electrons."}, "notes": ["Sites are numbered by element in the order of the structure's list, and are given only where an element's atoms differ by 0.05 e or more.", "A Bader charge is not an oxidation state: in a salt it's usually smaller, and in an alloy it also counts how the atoms share the space.", "Our own script averages the atoms' charges, and gives any maximum of the density on a bond between two like atoms of a non-metal or metalloid to those atoms.", "Electrons between the atoms, as in an electride, count as an atom's unless the density has a maximum there.", "The values leave out spin–orbit coupling."], "values": {"mean_charges_e": {"Ca": 1.36, "Rh": -1.22, "Bi": -1.43}, "charges_of_unlike_sites_e": {"Bi1": -1.6, "Bi2": -1.27}, "mean_basin_volumes_Å3": {"Ca": 15.7, "Rh": 28.9, "Bi": 47.2}}, "structure": {"cell": {"a": 12.564, "b": 4.41, "c": 12.301}, "sites": [["Ca", "4c", 0.0545, 0.25, 0.1252], ["Ca", "4c", 0.2381, 0.25, 0.7887], ["Ca", "4c", 0.3848, 0.25, 0.0417], ["Rh", "4c", 0.1254, 0.25, 0.3656], ["Bi", "4c", 0.3061, 0.25, 0.4897], ["Bi", "4c", 0.4978, 0.25, 0.8047]], "relaxed_in": "r²SCAN+rVV10", "starting_structure": "a calculated one from the Alexandria database"}, "ground_state": {"method": "r²SCAN+rVV10", "program": "our DFT code", "energy_above_hull_meV_per_atom": 40, "magnetic_order": "none"}, "notes_on_the_results": {"notes": ["The remaining notes are on the crystal's structure and ground state.", "Spin–orbit coupling takes the ground state's density of states at the Fermi level from 0.33 to 0.40 per eV per atom."]}, "run_times": {"this_property": ["Our DFT code, r²SCAN+rVV10 single point with Bader charges (24 atoms, 126 k-points): 43 s on 16 vCPUs (Intel Xeon)."]}}